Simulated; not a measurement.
{"material": "Al0.75Sc0.25N with As on 2.08% of the anion sites, stress-free", "wanted": "its permittivity, stiffness and piezoelectric constants", "series": ["Wurtzites with 1 As on anion sites, in a cell of 48 formula units, stress-free: the host changes", "Al0.75Sc0.25N with n As on anion sites, in a cell of 48 formula units, stress-free: the number n changes"], "method": "Plane-wave PAW DFT in our DFT code, at 0 K, in a neutral periodic cell of 48 formula units, Al36Sc12N47As, with a smooth cutoff centred at 570 eV (510 in HSE06). Structures were searched with the learned potential PET-MAD, and relaxed on the forces of r²SCAN+rVV10. The cations are in one fixed quasi-random arrangement. Vacancies and guest anions are on the lowest sites that a search of the stress-free phase found. The cell's a and c are relaxed, and it keeps its hexagonal shape. Values in r²SCAN, PBEsol, LDA and HSE06 are each relaxed again in that functional, on its own lattice. Gaps are between the last filled and the first empty level on four k-points that include Γ, after a search for lower electronic states. Optical permittivities and Born charges are by perturbation theory, on k-points that our DFT code refines. The ions' harmonic response, the stiffness and the Berry phases are by finite differences on the k-point (¼, ¼, ¼), and in HSE06 on those four points.", "definitions": "Permittivities are relative and at fixed strain, stiffnesses are at fixed field, and piezoelectric constants are the proper ones. All are those of one domain, with no part from moving walls, hopping defects or a change of phase. Axis 3 is c, from a cation to the anion that it bonds along c, and the tensors are averaged about it. d33f = e33/C33 and e31f = e31 − e33·C13/C33 are a clamped film's, kt² = e33²/(e33² + ε₀·ε33·C33), and the sound speed is the longitudinal one at open circuit. The effective polar frequency is that at which one vibration with all the Born charges' strength would give the ions' part of the permittivity. The shifts are means along axis 3, for a field or a strain along it, and linearity is tested only there. Coordinations are Hoppe's effective ones.", "known_errors": ["Mean errors of r²SCAN+rVV10 against measurements at room temperature, with marks that were set beforehand: undoped wurtzites' stiffness, 5% on 15 values (mark 10%); undoped wurtzites' piezoelectric constants, 17% on 6 values (mark 20%); undoped wurtzites' static permittivity, 8% on 5 values (mark 15%); AlScN's stiffness, 5% on 14 values (mark 10%) and 8% on 6 changes with doping (mark 50%); AlScN's piezoelectric constants e, 10% on 11 values (mark 20%) and 22% on 2 changes with doping (mark 50%); AlScN's piezoelectric constants d, 13% on 7 values (mark 30%); d33 in wurtzite alloys other than AlScN, 57% on 4 values (mark 30%), which misses; their gain in d33, 37% on 6 changes with doping (mark 50%); AlN alloys' coupling, 36% on 7 values (mark 30%) and 65% on 2 changes with doping (mark 50%), which misses; AlN alloys' sound speed, 6% on 5 values (mark 7%) and 20% on 3 changes with doping (mark 50%); AlN alloys' static permittivity, 19% on 8 values (mark 20%); wurtzites' optical permittivity, 12% on 11 values (mark 10%) and 37% on 5 changes with doping (mark 50%), which misses.", "For AlN and its alloys alone, the sizes were off by these amounts: static permittivity −35 to +15% (9 values); constants e −13 to +24% (14 values); constants d −22 to +28% (9 values); coupling −4 to +94% (7 values); stiffness −16 to +14% (19 values); optical permittivity −6 to −3% (3 values).", "Most alloys' measured values are films' or resonators', and laboratories differ by up to about half, so that error may not all be the method's. Strained films, GaN's piezoelectric constants and hosts other than AlN, GaN and ZnO weren't checked against measurements.", "Against denser k-meshes, in three alloys, the semilocal permittivities, stiffnesses and e33 moved by 0.2% at most, and the shears' e by under 2%.", "In 8 polar cells VASP, along our DFT code's patterns of shifts, differed on average by 12.6% in the ions' part of ε33, 1.2% in e33 and 0.3% in C33.", "In 12 nitride alloys, the standard deviation between two or three quasi-random arrangements was 0 to 8% in e33, 1 to 12% in d33f and 0 to 5% in ε33."], "phases": {"wurtzite": {"static_permittivity_33": {"r²SCAN+rVV10": 12.43, "r²SCAN": 12.47, "PBEsol": 13.37, "LDA": 13.12, "HSE06": 12.29}, "static_permittivity_11": {"r²SCAN+rVV10": 9.3, "r²SCAN": 9.34, "PBEsol": 9.9, "LDA": 9.7, "HSE06": 9.15}, "optical_permittivity_33": {"r²SCAN+rVV10": 5.19, "r²SCAN": 5.17, "PBEsol": 5.71, "LDA": 5.64, "HSE06": 4.96}, "optical_permittivity_11": {"r²SCAN+rVV10": 4.91, "r²SCAN": 4.89, "PBEsol": 5.35, "LDA": 5.29, "HSE06": 4.71}, "e33_C_per_m2": {"r²SCAN+rVV10": 2.16, "r²SCAN": 2.09, "PBEsol": 2.27, "LDA": 2.39, "HSE06": 2.17}, "e31_C_per_m2": {"r²SCAN+rVV10": -0.68, "r²SCAN": -0.65, "PBEsol": -0.7, "LDA": -0.74, "HSE06": -0.66}, "e15_C_per_m2": {"r²SCAN+rVV10": -0.25, "r²SCAN": -0.24, "PBEsol": -0.27, "LDA": -0.28, "HSE06": -0.25}, "d33_pm_per_V": {"r²SCAN+rVV10": 13.5, "r²SCAN": 12.7, "PBEsol": 16.4, "LDA": 17.1, "HSE06": 13.6}, "d31_pm_per_V": {"r²SCAN+rVV10": -5.0, "r²SCAN": -4.7, "PBEsol": -6.0, "LDA": -6.3, "HSE06": -5.0}, "d15_pm_per_V": {"r²SCAN+rVV10": -2.5, "r²SCAN": -2.3, "PBEsol": -2.8, "LDA": -2.9, "HSE06": -2.4}, "d33f_pm_per_V": {"r²SCAN+rVV10": 8.59, "r²SCAN": 8.23, "PBEsol": 9.94, "LDA": 10.13, "HSE06": 8.66}, "e31f_C_per_m2": {"r²SCAN+rVV10": -1.74, "r²SCAN": -1.65, "PBEsol": -1.92, "LDA": -2.06, "HSE06": -1.74}, "thickness_coupling_kt2_percent": {"r²SCAN+rVV10": 14.4, "r²SCAN": 13.5, "PBEsol": 16.0, "LDA": 17.2, "HSE06": 14.7}, "C33_GPa": {"r²SCAN+rVV10": 252, "r²SCAN": 254, "PBEsol": 228, "LDA": 235, "HSE06": 250}, "C11_GPa": {"r²SCAN+rVV10": 324, "r²SCAN": 323, "PBEsol": 304, "LDA": 319, "HSE06": 325}, "C12_GPa": {"r²SCAN+rVV10": 148, "r²SCAN": 145, "PBEsol": 145, "LDA": 154, "HSE06": 147}, "C13_GPa": {"r²SCAN+rVV10": 124, "r²SCAN": 121, "PBEsol": 122, "LDA": 130, "HSE06": 124}, "C44_GPa": {"r²SCAN+rVV10": 103, "r²SCAN": 103, "PBEsol": 95, "LDA": 99, "HSE06": 104}, "sound_speed_along_c_km_per_s": {"r²SCAN+rVV10": 9.3, "r²SCAN": 9.3, "PBEsol": 8.95, "LDA": 9.04, "HSE06": 9.28}, "gap_eV": {"r²SCAN+rVV10": 3.09, "r²SCAN": 3.12, "PBEsol": 2.64, "LDA": 2.59, "HSE06": 3.84}, "lattice_constants_A": {"r²SCAN+rVV10": [3.241, 5.009], "r²SCAN": [3.245, 5.022], "PBEsol": [3.247, 5.003], "LDA": [3.223, 4.956], "HSE06": [3.243, 5.008]}, "what_explains_them_in_r²SCAN+rVV10": {"c_over_a": 1.545, "mean_u": 0.3925, "least_and_most_buckling_of_a_column_A": [0.12, 0.63], "volume_per_cation_site_A3": 22.79, "density_g_per_cm3": 3.406, "by_element": {"Al": {"coordination": 3.9, "bond_A": 1.904, "bader_charge_e": 2.49, "born_charge_11_33_e": [2.62, 2.71], "shift_against_N_pm_per_MV_per_cm": 0.25, "shift_against_N_pm_per_percent_of_strain": 0.98}, "Sc": {"coordination": 4.0, "bond_A": 2.084, "bader_charge_e": 1.89, "born_charge_11_33_e": [2.98, 3.39], "shift_against_N_pm_per_MV_per_cm": 0.46, "shift_against_N_pm_per_percent_of_strain": 2.18}, "N": {"coordination": 3.8, "bond_A": 1.933, "bader_charge_e": -2.34, "born_charge_11_33_e": [-2.74, -2.88]}, "As": {"coordination": 4.1, "bond_A": 2.37, "bader_charge_e": -2.15, "born_charge_11_33_e": [-1.61, -2.64], "shift_against_N_pm_per_MV_per_cm": 0.07, "shift_against_N_pm_per_percent_of_strain": 0.0}}, "largest_shear_stress_that_the_held_shape_leaves_GPa": 1.1, "vacancies'_and_guest_anions'_sites": [{"what": "As", "bonded_sites": ["Al", "Al", "Al", "Sc"]}], "effective_polar_frequency_11_33_per_cm": [615, 506], "ions'_part_of_the_permittivity_33": {"linear": 7.23, "between fields of ±1 MV/cm": 7.21}, "with_the_ions_clamped": {"e33_C_per_m2": -0.48, "C33_GPa": 386}, "ions'_part_of_e33_C_per_m2": {"linear": 2.64, "between strains of ±0.5%": 2.65}}}}, "changes": {"from": "AlN with Sc on 25% of the cation sites, stress-free", "the wurtzite phase's static permittivity along c": {"r²SCAN+rVV10": 0.46, "r²SCAN": 0.49, "PBEsol": 0.57, "LDA": 0.54, "HSE06": 0.43, "methods_agree_on_the_sign": "yes"}, "the wurtzite phase's e33, in C/m²": {"r²SCAN+rVV10": -0.09, "r²SCAN": -0.08, "PBEsol": -0.09, "LDA": -0.1, "HSE06": -0.1, "methods_agree_on_the_sign": "yes"}, "the wurtzite phase's d33 with its plane clamped, in pm/V": {"r²SCAN+rVV10": -0.47, "r²SCAN": -0.43, "PBEsol": -0.61, "LDA": -0.71, "HSE06": -0.54, "methods_agree_on_the_sign": "yes"}, "the wurtzite phase's thickness coupling kt², in %": {"r²SCAN+rVV10": -1.7, "r²SCAN": -1.5, "PBEsol": -2.0, "LDA": -2.3, "HSE06": -1.9, "methods_agree_on_the_sign": "yes"}, "the wurtzite phase's C33, in GPa": {"r²SCAN+rVV10": 4, "r²SCAN": 3, "PBEsol": 4, "LDA": 5, "HSE06": 4, "methods_agree_on_the_sign": "yes"}}, "r²SCAN+rVV10_structure_of_the_wurtzite_phase": {"cell_A": [[9.724, 0.0, 0.0], [0.0, 11.229, 0.0], [0.0, 0.0, 10.019]], "fractional_positions": {"Al": "0.9974 0.0030 0.0009; 0.1605 0.2535 0.0008; 0.9991 0.1629 0.2508; 0.1578 0.4187 0.2491; 0.9914 0.0025 0.5043; 0.1474 0.2576 0.5026; 0.9935 0.1690 0.7543; 0.1556 0.4179 0.7553; 0.9978 0.4999 0.9997; 0.9981 0.6659 0.2561; 0.1342 0.9067 0.2640; 0.9930 0.4989 0.5067; 0.1555 0.7490 0.5065; 0.9904 0.6643 0.7502; 0.1518 0.9165 0.7402; 0.3280 0.2001 0.2725; 0.5067 0.4151 0.2589; 0.5139 0.2524 0.5003; 0.3326 0.4966 0.0091; 0.5071 0.7465 0.9988; 0.5337 0.9071 0.2674; 0.5123 0.7463 0.5076; 0.5112 0.9091 0.7398; 0.8348 0.2470 0.0013; 0.6697 0.1612 0.2589; 0.6778 0.9986 0.5072; 0.8340 0.2490 0.5061; 0.6752 0.1650 0.7498; 0.8378 0.4154 0.7550; 0.6680 0.4999 0.9986; 0.8379 0.7491 0.0008; 0.8385 0.9181 0.2551; 0.6783 0.5015 0.5089; 0.8347 0.7506 0.5054; 0.6785 0.6689 0.7559; 0.8387 0.9155 0.7518", "Sc": "0.1558 0.7511 0.9948; 0.3303 0.0006 0.9463; 0.4978 0.2523 0.0032; 0.3335 0.9943 0.4807; 0.3270 0.1750 0.7195; 0.5054 0.4195 0.7430; 0.3344 0.6750 0.2441; 0.3273 0.4964 0.4869; 0.3326 0.6678 0.7453; 0.6701 0.9947 0.9961; 0.8363 0.4096 0.2457; 0.6768 0.6641 0.2450", "N": "0.9944 0.0016 0.1932; 0.1588 0.2563 0.1953; 0.9953 0.1644 0.4420; 0.1429 0.4139 0.4367; 0.9939 0.0068 0.6920; 0.1395 0.2610 0.6892; 0.9980 0.1680 0.9456; 0.1634 0.4194 0.9478; 0.0078 0.5094 0.1881; 0.1495 0.7528 0.2021; 0.9952 0.6624 0.4479; 0.1427 0.9095 0.4518; 0.9966 0.5013 0.6970; 0.1475 0.7528 0.6973; 0.9842 0.6563 0.9372; 0.1461 0.9223 0.9274; 0.5043 0.2523 0.2167; 0.3285 0.1908 0.4652; 0.5198 0.4162 0.4519; 0.3328 0.9850 0.7016; 0.5201 0.2443 0.6879; 0.3185 0.1832 0.9277; 0.4995 0.4288 0.9493; 0.3337 0.4864 0.2083; 0.5122 0.7600 0.1874; 0.3335 0.6833 0.4594; 0.5249 0.9071 0.4547; 0.3166 0.4915 0.6920; 0.5192 0.7467 0.6938; 0.3416 0.6603 0.9627; 0.5058 0.8991 0.9261; 0.6780 0.9990 0.2063; 0.8327 0.2331 0.1907; 0.6727 0.1624 0.4488; 0.8337 0.4133 0.4545; 0.6747 0.9993 0.6984; 0.8337 0.2510 0.6962; 0.6762 0.1708 0.9377; 0.8343 0.4130 0.9501; 0.6587 0.4909 0.1864; 0.8494 0.7586 0.1912; 0.6737 0.6634 0.4528; 0.8359 0.9144 0.4466; 0.6865 0.5086 0.6984; 0.8352 0.7536 0.6946; 0.6735 0.6655 0.9499; 0.8472 0.9089 0.9402", "As": "0.3350 0.0041 0.2021"}}, "run_times": ["one phase's search with PET-MAD, and its r²SCAN+rVV10 relaxations in our DFT code, 2 runs (96 atoms): 617 to 690 s each on 8 vCPUs (Intel Xeon).", "r²SCAN+rVV10 relaxations and responses to fields and strains, for 1 phase, in our DFT code (96 atoms): 1,727 s on 16 vCPUs (AMD EPYC).", "the phases relaxed again in r²SCAN, in our DFT code, with steps from PET-MAD (96 atoms): 51 s on 8 vCPUs (Intel Xeon).", "r²SCAN relaxations and responses to fields and strains, for 1 phase, in our DFT code (96 atoms): 760 s on 16 vCPUs (Intel Xeon).", "the phases relaxed again in PBEsol, in our DFT code, with steps from PET-MAD (96 atoms): 58 s on 8 vCPUs (Intel Xeon).", "PBEsol relaxations and responses to fields and strains, for 1 phase, in our DFT code (96 atoms): 1,191 s on 16 vCPUs (Intel Xeon).", "the phases relaxed again in LDA, in our DFT code, with steps from PET-MAD (96 atoms): 32 s on 8 vCPUs (AMD EPYC).", "LDA relaxations and responses to fields and strains, for 1 phase, in our DFT code (96 atoms): 398 s on 16 vCPUs (Intel Xeon).", "HSE06 relaxations and responses to fields and strains, for 1 phase, in our DFT code (96 atoms): 12,146 s on 16 vCPUs (Intel Xeon)."]}